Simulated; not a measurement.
{"formula": "Zr4Ir3", "space_group": "R-3m", "property": "Mössbauer parameters", "of": {"nucleus": "193Ir"}, "method": {"name": "r²SCAN", "program": "dft", "known_error": "These runs use's own PAW data, which differ from the ground state's."}, "notes": ["Spin–orbit coupling is left out, which can move the gradients at and beside Ir. In our tests it moved some heavy elements' by next to nothing, and Bi's in Bi₂Se₃ by over half."], "structure": {"cell": {"a": 4.604, "c": 22.404}, "sites": [["Zr", "6c", 0, 0, 0.1278], ["Zr", "6c", 0, 0, 0.3785], ["Ir", "3a", 0, 0, 0], ["Ir", "6c", 0, 0, 0.2514]], "relaxed_in": "r²SCAN", "starting_structure": "a calculated one from the Alexandria database"}, "values": {"sites": {"Ir1": {"isomer_shift_mm_per_s": 1.39, "quadrupole_splitting_mm_per_s": -0.06, "Vzz_1e21_V_per_m2": -0.38, "asymmetry": 0, "Vzz_axis": "along c (towards a neighbouring Zr)"}, "Ir2": {"isomer_shift_mm_per_s": 2.24, "quadrupole_splitting_mm_per_s": 0.27, "Vzz_1e21_V_per_m2": 1.74, "asymmetry": 0, "Vzz_axis": "along c (towards a neighbouring Zr)"}}, "mean_isomer_shift_mm_per_s": 1.96}, "ground_state": {"method": "r²SCAN", "program": "dft", "energy_above_hull_meV_per_atom": 66, "magnetic_order": "none"}, "notes_on_the_results": {"notes": ["The parameters are for atoms at rest. Velocities are for the γ ray of 73 keV. The splitting has the sign of eQVzz, for the ground level's tabulated quadrupole moment Q of +751 mb (Stone, IAEA, INDC(NDS)-0833, 2021). A site's number counts its element's sites in the structure's order.", "By Löwdin's projections in the DFT code, Ir1's d orbitals hold 7.99 electrons, and dxy + dx²−y² − (dxz + dyz)/2 − dz² is 0.00, with z along the axis of Vzz; Ir2's d orbitals hold 7.96 electrons, and dxy + dx²−y² − (dxz + dyz)/2 − dz² is +0.02, with z along the axis of Vzz. These counts move charge from anions to cations, so they compare only between sites with like neighbours, and to about 0.03 electron. A positive imbalance makes Vzz more positive, but uneven p orbitals, which aren't counted, often outweigh it.", "The isomer shift is against Ir metal, from the density at the nucleus by a straight line that is fitted to the measured shifts of 7 sites. So few sites make the known error itself unsure, and five of them are complex ions, which we calculated in salts of our own choice."]}, "run_times": {"this_property": ["r²SCAN single point with electric field gradients (7 atoms, 2,916 k-points): 5.4 min on 4 vCPUs (Intel Xeon).", "r²SCAN single point with electric field gradients on a coarser k-mesh as a check (7 atoms, 1,372 k-points): 33 s on 4 vCPUs (Intel Xeon).", "r²SCAN single point (7 atoms, 864 k-points): 19 s on 4 vCPUs (AMD EPYC).", "Together these used 25 vCPU-minutes."]}}